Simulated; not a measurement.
{"formula": "Tl2MoF6", "space_group": "P-3m1", "property": "refractive index and optical absorption", "method": {"name": "r²SCAN+U by independent particles, moved to HSE06's gap, without excitons, local fields, phonons or spin–orbit coupling", "program": "dft", "known_error": "We have no test on magnets, and in our tests on 54 other crystals with direct gaps over 1.2 eV, it missed the refractive index measured below the gap by 3% on average."}, "notes": ["In a magnet one shift for all transitions is crude, and those within an ion's own shell, which colour many such crystals, are missing. With Tl, spin–orbit coupling could lower the edge by anything from almost nothing to about 1.2 eV, and no value from this spectrum is corrected for that. If p, d or f levels of Tl form a band edge, spin–orbit coupling mixes them, which can brighten a weak or forbidden transition, though not one that parity forbids, and can shrink the spread between polarisations.", "Spin–orbit coupling, which is left out, may change the gap and this spectrum.", "The onsets share the error of HSE06's gap. In our one test on a magnet of a 4d or 5d metal HSE06's gap was about 2 eV wider than the measured one, and in 44 magnetic insulators of 3d metals it missed by 0.7 eV on average.", "The remaining notes are on the crystal's structure and ground state.", "The gap in r²SCAN+U may be too narrow, but a U on Mo or W can also open a gap in a crystal that is really a metal.", "r²SCAN+U can choose the wrong magnetic order, or give one to a crystal that really has none."], "caution": "The crystal's structure or ground state is in some doubt; see the notes after the results.", "structure": {"cell": {"a": 5.994, "c": 4.83}, "sites": [["Tl", "2d", "1/3", "2/3", 0.3129], ["Mo", "1a", 0, 0, 0], ["F", "6i", 0.1562, 0.8438, 0.7687]], "relaxed_in": "r²SCAN+U (U = 2.7 eV on Mo)", "starting_structure": "a calculated one, made by putting other elements into a structure from the Materials Project or the Crystallography Open Database and relaxing it with the learned potential PET-OMat"}, "values": {"refractive_index_at_long_wavelengths": 1.82, "electronic_permittivity": 3.31, "refractive_index_at_589_nm": 1.86, "refractive_index_at_589_nm_by_polarisation": {"across c": 1.87, "along c": 1.84}, "birefringence_at_long_wavelengths": 0.031, "birefringence_at_589_nm": 0.036, "abbe_number": null, "onset_of_direct_absorption_at_1_per_μm_eV": 4.04, "onset_above_band_gap_eV": 1.89, "onset_of_direct_absorption_at_10_per_μm_eV": 5.75, "direct_absorption_at_589_nm_per_μm": 0, "efficiency_of_an_ideal_solar_cell_0.5_μm_thick_by_direct_absorption_percent": 1.3}, "ground_state": {"method": "r²SCAN+U", "program": "dft", "energy_above_hull_meV_per_atom": 0, "magnetic_order": "ferromagnetic", "kind_of_order_is_decided_in_this_method": false}, "notes_on_the_results": {"notes": ["Every transition is moved up by 0.31 eV, which makes the least direct gap 2.22 eV, as in HSE06. The band gap in HSE06 is 2.14 eV, and without phonons nothing is absorbed between the two.", "The transition across r²SCAN+U's least direct gap, at K, is forbidden or nearly so: its Kane energy 2|p|²/m is under 0.01 eV. No transition at that point up to 3.0 eV higher has a mean Kane energy of 1 eV.", "Direct absorption that is under 1 per μm, but can still matter in a thick piece, begins at the least direct gap of 2.22 eV.", "Some polarisation reaches 1 per μm at 4.01 eV, and at 4.21 eV all of them do, a spread of 0.20 eV. By axis, it is first reached at 4.01 eV across c and 4.21 eV along c.", "Up to 9 eV, the mean ε₂, smoothed by 0.1 eV, has peaks of 4.7 at 6.6 eV and 5.0 at 8.3 eV.", "The mean index rises by 0.0201 from 656 to 486 nm, for an Abbe number of 42.8, which doesn't count, since the crystal absorbs at or near those wavelengths.", "Sunlight (AM1.5G) offers 11.6 mA/cm² above the band gap of 2.14 eV, of which a film 500 nm thick on a mirror, with no reflection at its front, absorbs 0.8 by direct transitions. With only the radiative loss of a perfect absorber with that gap, a film's efficiency would be 1.3%.", "The remaining notes are on the crystal's structure and ground state.", "The magnetic order is undecided, since the lowest states are too close to rank with confidence.", "The gap depends on the order: in r²SCAN+U and on the same k-points, another state, with opposed spins and no net moment, has a gap that is 0.06 eV wider."]}, "run_times": {"this_property": ["HSE06 single point with band energies, 2 runs (9 atoms, 60 k-points, bands at 3 k-points, spin-polarised): 22 to 24 s each on 16 vCPUs.", "PBEsol+U single point, 2 runs (9 atoms, 18 k-points, spin-polarised): 4 to 5 s each on 4 vCPUs (Intel Xeon).", "PBEsol+U search for the lowest filling of the orbitals (9 atoms, 18 k-points, spin-polarised, light settings): 13 s on 4 vCPUs (AMD EPYC).", "r²SCAN+U single point with independent-particle optics (9 atoms, 384 k-points, 78 bands, k·p interpolation between the k-points, spin-polarised): 88 s on 4 vCPUs (Intel Xeon).", "r²SCAN+U single point with independent-particle optics (9 atoms, 384 k-points, 1 k-point for the optics, 20 empty bands, spin-polarised): 51 s on 4 vCPUs (Intel Xeon).", "Together these used 23 vCPU-minutes."]}}